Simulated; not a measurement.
{"formula": "SbP4O12", "space_group": "P2_1", "property": "band gap", "method": {"name": "HSE06, without phonons or spin–orbit coupling, but for the values that name the coupling", "program": "dft", "known_error": "We have no test on such magnets, and in our tests on 44 magnetic insulators of 3d metals HSE06 missed the measured gap by 0.7 eV on average."}, "notes": ["That is with the moments along c, and is only an estimate, since a magnet's band edges may be other states in the two methods.", "Coordinates of k are in the reciprocal axes of the conventional cell.", "The remaining notes are on the crystal's structure and ground state.", "r²SCAN can choose the wrong magnetic order, or give one to a crystal that really has none."], "caution": "The crystal's structure or ground state is in some doubt; see the notes after the results.", "structure": {"cell": {"a": 7.053, "b": 8.651, "c": 7.318, "beta": 89.62}, "sites": [["Sb", "2a", 0.2513, -0.0162, 0.2517], ["P", "2a", 0.0218, 0.1771, 0.6165], ["P", "2a", 0.0769, 0.4531, 0.0904], ["P", "2a", 0.4149, 0.253, 0.5658], ["P", "2a", 0.4405, 0.6432, 0.0886], ["O", "2a", 0.0011, 0.959, 0.1025], ["O", "2a", 0.0225, 0.0968, 0.811], ["O", "2a", 0.0458, 0.0606, 0.4677], ["O", "2a", 0.0684, 0.3103, 0.1958], ["O", "2a", 0.1506, 0.7778, 0.3932], ["O", "2a", 0.2041, 0.2821, 0.6364], ["O", "2a", 0.2953, 0.5075, 0.0659], ["O", "2a", 0.3492, 0.7992, 0.0659], ["O", "2a", 0.4145, 0.1928, 0.3764], ["O", "2a", 0.3886, 0.1103, 0.0266], ["O", "2a", 0.4948, 0.1252, 0.7023], ["O", "2a", 0.511, 0.4054, 0.5978]], "relaxed_in": "r²SCAN", "starting_structure": "a calculated one from the Materials Project"}, "values": {"band_gap_eV": 1.26, "gap_type": "indirect", "valence_top_at": "zone-boundary point k = (0.5, 0.5, 0.5)", "conduction_bottom_at": "zone-boundary point k = (0, 0.5, 0)", "least_direct_gap_eV": 1.33, "least_direct_gap_at": "zone-boundary point k = (0, 0.5, 0)", "band_gap_with_spin_orbit_eV": 1.26, "sizes_of_the_largest_moments_within_atomic_spheres_μB": {"Sb": 0.19}}, "ground_state": {"method": "r²SCAN", "program": "dft", "energy_above_hull_meV_per_atom": 56, "band_gap_eV": 0.49, "band_gap_with_spin_orbit_eV": 0.49, "magnetic_order": "antiferromagnetic"}, "notes_on_the_results": {"notes": ["Spin–orbit coupling doesn't change the gap in r²SCAN on this structure, and so is taken not to change HSE06's.", "The remaining notes are on the crystal's structure and ground state.", "Another structure of this formula, one from the Materials Project in space group C2/c, lies 14 meV per atom below the crystal.", "By the formula's charges, its Sb has a partly filled s shell, so in the real crystal those ions may split into two valences, and have no moments. In our tests the lowest forms of BaBiO₃, SrBiO₃ and BiO₂ had two Bi sites and no moments."]}, "run_times": {"this_property": ["HSE06 single point with band energies (34 atoms, 16 k-points, bands at 6 k-points, spin-polarised): 1.7 min on 16 vCPUs (AMD EPYC)."]}}